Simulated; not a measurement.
{"material": "amorphous Zn₇₃Ga₁₃Mg₈W₆ oxide", "family": "amorphous oxide semiconductors", "design": {"base": "Zn", "second": "Ga", "second_percent": 13, "third": "W", "third_percent": 6, "fourth": "Mg", "fourth_percent": 8}, "nominal_atomic_percent": {"Ga": 5.95, "Mg": 3.66, "O": 54.23, "W": 2.75, "Zn": 33.41}, "method": "One cell of this glass, which learned potentials quenched from the melt and DFT then relaxed. One cell's values scatter about the glass's. Springs kept the hot anions from pairing. So fast a quench leaves more disorder than a real glass has, and the composition may really crystallise or unmix. VASP then calculated the cells in r²SCAN+rVV10 at one k-point, without spin. A cell counts as relaxed if no force is over 0.15 eV/Å. A learned potential proposes how the ions follow a strain or a field, and directions in which it slides are pinned. That can leave one cell's modulus a fifth too high. The moduli are Voigt's averages, an upper bound. Neighbours are counted within 1.32 times the cation's usual distance to its three nearest anions, and their means are over the cations. The mean bond length averages each kind of bond's median. The formation energy is from the elements' crystals and molecules, whose runs had their own cutoff and k-meshes, with no correction. The electrons' responses are plain r²SCAN's. ε∞ is from our DFT code, by perturbation theory on a 3×3×3 mesh, with the cells as VASP had relaxed them. The ions' part of κ is VASP's, with Born charges from a finite field at one k-point. The spectrum is VASP's, of independent electrons on a 3×3×3 mesh, with the empty bands raised by HSE06's shift. Tauc's line is fitted where α is 30,000 to 200,000 per cm, and no gap is given where it ends well below the cells' lowest transitions. The index is at 633 nm, from our DFT code's ε∞, with that spectrum's dispersion.", "check_against_measurements": {"summary": "Against measurements on dense films and bulk glasses of oxides and oxynitrides, this method's mean error, and its root-mean-square error in a change, were: density 1% low and 5% (45 cases); Young's modulus 18% low and 21% (29 cases); index 1% high and 3% (34 cases); dielectric constant κ 3% low and 37% (76 cases); Tauc gap 13% low and 23% (31 cases, and 1 with no value). Over amorphous materials of all sorts, they were 1% high and 2% for 50 bond lengths, and 1% high and 13% for 53 coordination numbers. No formation energy or thermal conductivity was compared. Those cases had ε∞ from VASP's finite field at one k-point, so the index and κ with our DFT code's ε∞ haven't been compared with measurements.", "properties": {"density": {"bar": "met", "least_change_taken_as_resolved": "12%"}, "Young's modulus": {"bar": "missed, with an error in a change of 21% (23% among films), against a bar of 11% and 64% for predicting no change", "least_change_taken_as_resolved": "26%"}, "refractive index": {"bar": "missed, with an error in a change of 4.1% among films, against a bar of 3.5% and 19% for predicting no change", "least_change_taken_as_resolved": "7%"}, "dielectric constant κ": {"bar": "missed, with an error in a change of 37% (45% among films), against a bar of 15% and 90% for predicting no change", "least_change_taken_as_resolved": "57%"}, "mean bond length": {"bar": "missed, with an error in a change of 2.7% among films, against a bar of 2% and 22% for predicting no change", "least_change_taken_as_resolved": "4%"}, "mean coordination number": {"bar": "missed, with an error in a change of 13% (15% among films), against a bar of 10% and 69% for predicting no change", "least_change_taken_as_resolved": "17%"}}}, "atoms_in_the_cell": {"Ga": 6, "Mg": 4, "O": 52, "W": 2, "Zn": 33}, "density_g_per_cm3": 5.231, "youngs_modulus_gpa": 86.724, "mean_coordination": 4.222, "mean_bond_length_angstrom": 1.956, "formation_energy_ev_per_atom": -1.771, "static_dielectric_constant": 11.067, "refractive_index": 2.002, "bulk_modulus_gpa": 90.349, "shear_modulus_gpa": 32.359, "electronic_dielectric_constant": 3.815, "hse06_gap_between_levels_at_gamma_ev": 2.986, "failures": [], "structure_from_the_learned_potential": {"cubic_cell_side_angstrom": 10.743, "positions_angstrom": {"Ga": [[4.911, 9.027, 0.176], [7.462, 4.033, 1.503], [1.108, 3.19, 2.742], [10.461, 0.595, 1.861], [8.74, 0.141, 6.416], [6.173, 3.293, 9.451]], "Mg": [[6.412, 5.681, 4.145], [7.18, 1.125, 1.333], [3.321, 4.275, 10.468], [0.31, 6.149, 3.641]], "O": [[6.983, 2.751, 0.265], [10.175, 9.688, 2.591], [5.91, 7.439, 10.486], [3.193, 8.122, 6.295], [6.569, 5.516, 2.163], [0.913, 0.531, 8.89], [3.976, 7.935, 1.453], [7.203, 4.592, 5.56], [8.571, 5.103, 0.43], [0.524, 6.701, 1.809], [10.619, 1.909, 3.205], [7.858, 2.977, 2.957], [5.523, 6.753, 7.362], [9.921, 5.114, 4.893], [8.45, 10.717, 8.214], [5.107, 4.676, 9.865], [7.797, 9.607, 5.474], [5.767, 9.846, 7.493], [1.46, 8.848, 0.443], [9.046, 0.523, 0.597], [5.665, 1.963, 5.53], [2.023, 5.68, 6.744], [2.797, 2.375, 2.991], [10.499, 5.747, 9.278], [8.546, 1.849, 5.65], [0.096, 7.618, 4.934], [10.103, 2.681, 9.243], [3.727, 10.529, 1.255], [6.32, 10.335, 0.038], [7.483, 4.04, 8.292], [5.44, 1.667, 2.362], [4.557, 5.708, 4.534], [1.551, 4.628, 3.819], [1.294, 1.094, 0.951], [2.829, 6.333, 9.746], [2.05, 3.524, 9.19], [2.116, 9.803, 3.759], [3.816, 2.404, 0.24], [3.079, 0.02, 6.676], [3.447, 5.151, 1.507], [0.761, 3.94, 1.143], [5.296, 9.212, 4.11], [3.601, 9.366, 9.578], [7.487, 7.348, 4.44], [0.703, 8.417, 8.048], [0.943, 2.661, 6.196], [7.416, 0.06, 3.128], [9.083, 8.03, 10.571], [7.295, 8.45, 2.058], [8.397, 7.202, 7.33], [10.537, 10.56, 5.89], [5.787, 1.882, 8.333]], "W": [[3.796, 1.526, 1.742], [7.021, 9.091, 3.781]], "Zn": [[6.95, 2.87, 6.658], [8.06, 9.519, 0.446], [6.878, 8.399, 7.069], [0.294, 9.44, 4.303], [1.035, 2.354, 8.011], [1.212, 10.294, 7.256], [10.474, 8.386, 1.193], [9.672, 0.819, 9.432], [10.574, 1.645, 5.106], [3.464, 9.606, 5.043], [4.674, 1.058, 6.821], [0.94, 4.463, 5.72], [9.102, 6.83, 5.53], [3.95, 6.33, 6.187], [3.98, 9.212, 7.696], [7.613, 6.842, 0.644], [7.106, 5.619, 7.213], [3.392, 4.938, 3.391], [1.516, 5.276, 8.561], [2.337, 6.704, 0.992], [9.757, 7.532, 8.746], [9.109, 4.299, 9.284], [2.012, 8.068, 9.42], [2.588, 9.109, 2.13], [0.849, 2.628, 10.517], [4.859, 6.424, 9.134], [10.498, 5.461, 0.521], [1.331, 7.501, 6.418], [2.008, 10.561, 10.327], [5.043, 6.258, 1.275], [6.803, 1.668, 4.099], [8.664, 3.732, 4.563], [6.574, 0.176, 8.887]]}}, "structure_relaxed_by_dft": {"cubic_cell_side_angstrom": 10.712, "positions_angstrom": {"Ga": [[4.872, 9.029, 0.227], [7.449, 4.026, 1.48], [1.085, 3.208, 2.756], [10.469, 0.598, 1.874], [8.696, 0.13, 6.414], [6.172, 3.278, 9.405]], "Mg": [[6.386, 5.664, 4.131], [7.191, 1.145, 1.353], [3.37, 4.251, 10.401], [0.33, 6.138, 3.636]], "O": [[6.981, 2.731, 0.247], [10.138, 9.663, 2.606], [5.863, 7.44, 10.481], [3.183, 8.087, 6.26], [6.547, 5.497, 2.164], [0.9, 0.54, 8.868], [3.908, 7.886, 1.478], [7.191, 4.572, 5.523], [8.521, 5.114, 0.39], [0.53, 6.704, 1.81], [10.604, 1.89, 3.231], [7.858, 2.936, 2.917], [5.508, 6.751, 7.315], [9.895, 5.09, 4.872], [8.408, 10.654, 8.217], [5.13, 4.689, 9.801], [7.753, 9.58, 5.45], [5.73, 9.836, 7.451], [1.418, 8.883, 0.428], [9.053, 0.533, 0.608], [5.62, 1.966, 5.491], [2.035, 5.652, 6.741], [2.835, 2.478, 2.962], [10.471, 5.76, 9.242], [8.52, 1.845, 5.65], [0.099, 7.59, 4.928], [10.077, 2.685, 9.209], [3.751, 10.478, 1.293], [6.307, 10.337, 0.07], [7.475, 4.023, 8.235], [5.42, 1.686, 2.347], [4.531, 5.626, 4.496], [1.561, 4.642, 3.822], [1.375, 1.122, 0.988], [2.831, 6.31, 9.739], [2.046, 3.515, 9.194], [2.102, 9.824, 3.752], [3.865, 2.366, 0.18], [3.057, 0.011, 6.653], [3.455, 5.053, 1.488], [0.609, 3.927, 1.176], [5.256, 9.174, 4.074], [3.586, 9.357, 9.559], [7.457, 7.324, 4.42], [0.716, 8.396, 8.034], [0.979, 2.648, 6.177], [7.393, 0.062, 3.111], [9.05, 8.018, 10.534], [7.278, 8.41, 2.035], [8.37, 7.19, 7.303], [10.496, 10.512, 5.903], [5.761, 1.87, 8.291]], "W": [[3.78, 1.532, 1.713], [6.992, 9.063, 3.753]], "Zn": [[6.915, 2.864, 6.628], [8.033, 9.508, 0.436], [6.846, 8.385, 7.008], [0.293, 9.414, 4.313], [1.049, 2.345, 7.995], [1.217, 10.247, 7.245], [10.425, 8.38, 1.192], [9.632, 0.825, 9.408], [10.561, 1.619, 5.123], [3.47, 9.577, 5.013], [4.665, 1.028, 6.796], [0.948, 4.452, 5.709], [9.068, 6.8, 5.505], [3.937, 6.289, 6.133], [3.957, 9.159, 7.677], [7.567, 6.836, 0.632], [7.09, 5.607, 7.177], [3.451, 4.672, 3.374], [1.513, 5.267, 8.554], [2.341, 6.609, 1.041], [9.722, 7.55, 8.708], [9.092, 4.307, 9.235], [1.999, 8.038, 9.438], [2.509, 9.095, 2.112], [0.831, 2.641, 10.511], [4.854, 6.45, 9.1], [10.439, 5.496, 0.51], [1.328, 7.464, 6.411], [2.027, 10.566, 10.275], [5.007, 6.244, 1.315], [6.77, 1.664, 4.077], [8.656, 3.692, 4.536], [6.526, 0.163, 8.884]]}}, "run_times": ["r²SCAN response to a field in our DFT code, 4 runs (97 to 103 atoms): 30 to 34 s each on one H100."]}